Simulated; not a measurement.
{"formula": "NiP2", "space_group": "C2/c", "property": "electronic permittivity and Born charges", "method": {"name": "HSE06 perturbation theory, with the ions held, on the structure from r²SCAN", "program": "dft", "known_error": "In our tests of HSE06 on 19 crystals without moments, the electronic permittivity was typically 2% from the measured one, and at worst 35% too low."}, "notes": ["The indices and the reflectance, at normal incidence, hold well below the gap and above the vibrations, and the polarisability is by Clausius and Mossotti's relation. A single permittivity is a mean over directions, and the single index and the reflectance follow from the mean electronic permittivity. The principal indices are listed lowest first, and the birefringence is their spread.", "Tensors have x along a and y in the plane of a and b, and a Born tensor is that of the atom at its site's listed position, with a row for each direction of the field.", "The structure's stability wasn't tested in HSE06.", "The remaining notes are on the crystal's structure and ground state.", "A real form can lie above another if it is made at high pressure or temperature. DFT can also misrank two forms, as r²SCAN puts rutile above anatase, and hcp Co above bcc."], "caution": "Some of these results are doubtful; see the notes after them.", "values": {"electronic_permittivity": 15.0, "refractive_index": 3.87, "principal_refractive_indices": [3.778, 3.865, 3.976], "birefringence": 0.198, "reflectance_below_the_gap": 0.348, "electronic_polarisability_Å3_per_formula_unit": 8.66, "electronic_permittivity_tensor": [[15.8, 0, -0.1], [0, 14.9, 0], [-0.1, 0, 14.3]], "born_charges_e": [{"site": "Ni", "mean": -1.7, "tensor": [[-0.93, -0.14, 0.72], [0.18, -2.28, 0.24], [0.83, -0.13, -1.89]]}, {"site": "P", "mean": 0.85, "tensor": [[0.46, -0.1, -0.36], [-0.1, 1.14, 0.5], [-0.42, 0.6, 0.95]]}]}, "structure": {"cell": {"a": 6.472, "b": 5.574, "c": 5.596, "beta": 119.16}, "sites": [["Ni", "4c", 0.25, 0.25, 0], ["P", "8f", 0.1953, 0.115, 0.3332]], "relaxed_in": "r²SCAN", "starting_structure": "a measured one from the Crystallography Open Database"}, "ground_state": {"method": "r²SCAN", "program": "dft", "energy_above_hull_meV_per_atom": 20, "magnetic_order": "none"}, "notes_on_the_results": {"notes": ["Where the gap without exact exchange is narrow or closed, as it is here, HSE06's electronic permittivity can be far off.", "The remaining notes are on the crystal's structure and ground state.", "The crystal lies 20 meV per atom above another structure of this formula, one built by analogy with a form of CoP₂, in space group Pnnm.", "In r²SCAN, a gap as narrow as this crystal's is often half the real one, or less."]}, "run_times": {"this_property": ["HSE06 single point (6 atoms, 100 k-points): 14 s on 16 vCPUs (Intel Xeon).", "HSE06 DFPT permittivity and Born charges with their ground state (6 atoms, 100 k-points, 384-point k-mesh for the field's response in a reduced basis, 800-point k-mesh for the sum of the electric susceptibility, 3×3×3 k-mesh for the exact exchange in that response): 9.8 min on 16 vCPUs (AMD EPYC).", "Together these used 2.7 vCPU-hours."]}}